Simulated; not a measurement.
{"material": "amorphous SiO₂/largely crystalline HfO₂ with an oxide layer of 50% Ba and 50% Ca", "family": "dipole layers between amorphous silica and largely crystalline hafnia", "design": {"dopant": "Ca", "codopant": "Ba", "share": 50}, "added_cations_1e14_per_cm2": {"Ba": 3.63, "Ca": 3.63}, "method": "Learned potentials made this structure. NEP89 quenched the two films, and PET-MAD relaxed them, and then, with every mass set to 25 u, melted the middle of the stack at 5000 K, held it at 3200 K for 4.5 ps, cooled it to 1400 K in 9 ps and then to 100 K, and relaxed it. r²SCAN at 500 eV (PAW, Γ point, dipole correction) then relaxed it for up to 12 steps, towards 0.12 eV/Å. Atoms tagged 0 stayed where the potentials put them, and those tagged 2 moved as one body. The undoped stacks' and crystalline oxides' values were calculated beforehand in the DFT code, with the same PAW files. A threshold shift is the vacuum step of a blank, which is the same stack with a layer of HfO₂, less this stack's.", "check_against_measurements": "This method missed its check: for six elements, differences between mean shifts were 0.32 V off, where 0.25 was allowed and predicting no change gives 0.44. That supports a large change's direction, and not its size. The other quantities are unchecked. No measured shift was compared for Ba. No measured shift was compared for Ca.", "limits": "There is no silicon channel, gate metal or fixed charge, and the layer was put at the interface by hand. The potentials have no explicit long-range electrostatics. PET-MAD's energies favour large dipoles more than r²SCAN's do, so it probably exaggerates differences between layers. The slab's free faces can set its gap. The melt's height is fixed by an assumed volume for each oxide, which the added thickness mostly repeats.", "note": "This is one small glass. Its step scatters from glass to glass by 0.6 to 1.2 V, depending on the layer, so only the mean of many is a prediction. A state's shares are as the DFT code divides it among the atoms, and another division would give other shares.", "zero_of_the_shifts": "The blank only adds HfO₂ to HfO₂, which should shift nothing, yet its vacuum step lies 0.26 ± 0.05 V from that of the stack with no layer, for an unknown cause. So the zero of these shifts is unsure by about that much, and those from the blank were mostly more negative than the measured ones.", "threshold_shift_of_all_cells_V": {"mean": -1.093, "standard_error": 0.077, "cells": 128, "mean_from_the_stack_with_no_layer": -0.828}, "r2SCAN": {"vacuum_step_hafnia_less_silica_eV": -0.028, "slab_gap_eV": 4.094, "highest_filled_state_shares": {"Si": 0.0, "O": 0.94, "Hf": 0.04, "Ba": 0.01, "Ca": 0.01}, "lowest_empty_state_shares": {"Si": 0.28, "O": 0.66, "Hf": 0.01, "Ba": 0.02, "Ca": 0.03}, "threshold_shift_V": -1.5, "largest_force_left_eV_per_angstrom": 0.083, "dopants": {"Ba": {"effective_coordination_number": 5.84, "oxygen_bond_angstrom": 2.734, "share_of_its_oxygens_on_Si": 0.43, "share_of_its_oxygens_on_Hf": 0.76}, "Ca": {"effective_coordination_number": 4.17, "oxygen_bond_angstrom": 2.276, "share_of_its_oxygens_on_Si": 0.47, "share_of_its_oxygens_on_Hf": 0.58}}, "Si_O_Si_bridges": 42, "oxygens_on_one_Si": 12, "O_O_bonds": 0}, "structure_from_the_learned_potentials": {"cell_angstrom": [10.5, 10.5, 29.0], "elements": "Si O O O O O O O O O Si O Si O O Si Si Si O O O O Si O O O O O Si O O Si O O O Si Si O O O O O O O O Si O Si O O Si Si Si O Si Si Si Si O O Si O O Si O O O Si O O Si O O O Hf Hf Hf O O Hf Hf O O O O Hf O O O Hf O O Hf O O O Hf O O Hf Hf Hf O Hf O O O O Hf O Hf O O O Hf Hf O O O O Hf O Hf O Hf O O O O Hf O O O O O O O Hf O O O O Hf Hf O O O Ba O Ba O Ca Ca Ba O Ca O Ca O Ba", "tags": "1011111110001011000010010010010011111100010010001011111110001100110001112112111111112222111212121212212112212222211121222121221212221121112112221111111111111111", "positions_angstrom": [[7.327, 4.111, 11.701], [1.604, 3.578, 8.526], [8.915, 1.744, 9.435], [0.536, 2.201, 10.846], [6.728, 4.019, 10.258], [8.124, 9.773, 9.824], [7.486, 0.039, 12.356], [7.919, 5.593, 12.058], [5.554, 9.798, 10.561], [5.848, 6.997, 8.889], [1.526, 3.075, 6.993], [8.261, 9.441, 5.262], [0.997, 8.803, 16.886], [1.726, 1.472, 6.928], [9.626, 7.556, 11.857], [0.674, 7.741, 11.473], [8.939, 3.014, 5.908], [4.393, 4.19, 6.935], [9.164, 0.213, 7.385], [5.529, 4.785, 5.876], [4.162, 1.505, 9.994], [5.599, 0.946, 6.09], [9.341, 0.075, 5.767], [1.396, 8.484, 12.697], [7.541, 5.536, 7.446], [2.897, 3.779, 6.329], [3.345, 8.838, 14.484], [0.413, 10.182, 5.505], [8.28, 0.438, 8.705], [1.332, 6.278, 11.277], [4.138, 5.215, 8.168], [7.196, 8.347, 5.894], [10.112, 4.196, 9.991], [7.091, 8.062, 11.642], [1.366, 0.171, 14.245], [9.491, 2.752, 10.507], [2.099, 8.783, 9.086], [6.365, 5.614, 14.695], [1.435, 9.415, 7.745], [3.192, 10.084, 5.857], [8.231, 4.339, 5.205], [6.248, 3.725, 12.862], [5.116, 2.912, 7.631], [6.744, 0.899, 8.42], [8.339, 6.782, 9.672], [7.1, 5.345, 5.886], [7.702, 2.66, 6.932], [7.386, 6.855, 8.39], [2.983, 9.692, 10.066], [7.171, 6.848, 5.206], [1.131, 3.538, 10.06], [4.297, 6.562, 9.081], [1.78, 9.138, 14.16], [0.877, 8.283, 15.31], [4.361, 10.492, 9.689], [8.241, 6.966, 11.28], [7.073, 9.648, 11.104], [1.708, 10.411, 6.489], [7.702, 8.119, 7.423], [9.097, 1.572, 5.116], [6.216, 4.004, 14.481], [2.426, 4.051, 10.887], [4.488, 10.1, 8.086], [6.295, 1.896, 7.229], [0.821, 8.39, 10.002], [8.6, 3.018, 11.834], [5.653, 8.899, 5.912], [4.717, 10.113, 6.477], [10.487, 3.394, 6.419], [4.004, 6.078, 10.637], [2.716, 5.523, 11.571], [3.092, 7.536, 8.641], [4.714, 5.968, 23.884], [7.749, 7.798, 18.204], [5.869, 7.689, 19.163], [6.153, 9.471, 22.357], [0.269, 2.797, 17.345], [4.792, 3.621, 15.157], [0.155, 2.954, 15.453], [4.192, 8.199, 16.557], [2.035, 7.822, 19.641], [5.617, 9.274, 17.687], [2.51, 9.377, 17.02], [5.408, 1.433, 17.322], [2.273, 5.97, 23.832], [0.903, 2.47, 22.352], [9.965, 9.47, 23.883], [5.038, 0.721, 22.066], [1.228, 6.042, 20.268], [5.593, 0.432, 19.061], [0.913, 7.55, 17.949], [10.287, 7.72, 22.069], [7.201, 2.235, 16.987], [5.04, 7.719, 22.07], [7.375, 3.13, 15.188], [10.289, 4.221, 22.068], [4.175, 4.792, 16.763], [2.273, 2.47, 23.825], [5.658, 8.154, 15.195], [8.819, 4.218, 23.461], [6.156, 2.47, 22.362], [5.237, 4.008, 19.637], [9.965, 5.969, 23.883], [8.316, 9.575, 17.248], [3.378, 6.424, 15.922], [5.039, 4.219, 22.069], [2.314, 0.718, 21.87], [5.966, 3.945, 17.812], [0.904, 5.971, 22.357], [2.273, 9.474, 23.83], [3.567, 4.217, 23.458], [7.524, 2.472, 23.839], [7.567, 4.215, 21.876], [3.474, 2.687, 19.803], [2.022, 4.191, 19.676], [7.268, 6.776, 16.159], [7.566, 0.725, 21.877], [0.798, 2.509, 20.25], [7.566, 7.72, 21.876], [4.714, 9.469, 23.881], [3.567, 0.718, 23.455], [6.236, 2.301, 20.165], [6.153, 5.968, 22.359], [3.658, 5.041, 18.852], [3.568, 7.718, 23.459], [7.523, 9.473, 23.83], [1.181, 9.572, 20.18], [2.317, 4.221, 21.871], [3.761, 10.403, 19.405], [8.818, 7.719, 23.46], [9.967, 2.468, 23.881], [10.287, 0.719, 22.065], [8.23, 8.435, 15.576], [1.479, 1.347, 17.904], [4.714, 2.467, 23.884], [3.827, 7.723, 18.909], [0.627, 4.494, 18.272], [2.193, 0.921, 19.712], [7.524, 5.971, 23.832], [8.791, 5.686, 16.576], [6.096, 5.845, 20.156], [2.316, 7.719, 21.875], [0.904, 9.47, 22.356], [8.819, 0.719, 23.46], [6.173, 9.351, 20.261], [2.552, 3.724, 16.741], [5.549, 6.592, 17.339], [9.058, 5.712, 19.122], [7.849, 0.59, 15.9], [3.133, 1.414, 15.78], [3.09, 5.486, 13.082], [8.736, 1.655, 20.11], [6.888, 9.732, 14.338], [0.8, 5.565, 15.452], [10.262, 9.79, 17.237], [4.653, 3.497, 10.043], [7.674, 0.512, 18.542], [4.602, 6.928, 13.701], [8.871, 2.78, 18.073], [9.621, 1.382, 13.83]]}, "structure_after_r2SCAN": {"cell_angstrom": [10.5, 10.5, 29.0], "elements": "Si O O O O O O O O O Si O Si O O Si Si Si O O O O Si O O O O O Si O O Si O O O Si Si O O O O O O O O Si O Si O O Si Si Si O Si Si Si Si O O Si O O Si O O O Si O O Si O O O Hf Hf Hf O O Hf Hf O O O O Hf O O O Hf O O Hf O O O Hf O O Hf Hf Hf O Hf O O O O Hf O Hf O O O Hf Hf O O O O Hf O Hf O Hf O O O O Hf O O O O O O O Hf O O O O Hf Hf O O O Ba O Ba O Ca Ca Ba O Ca O Ca O Ba", "tags": "1011111110001011000010010010010011111100010010001011111110001100110001112112111111112222111212121212212112212222211121222121221212221121112112221111111111111111", "positions_angstrom": [[7.421, 4.124, 11.63], [1.604, 3.578, 8.526], [8.952, 1.74, 9.408], [0.578, 2.191, 10.83], [6.826, 4.037, 10.182], [8.137, 9.754, 9.792], [7.517, 0.057, 12.283], [8.051, 5.586, 11.993], [5.569, 9.754, 10.52], [5.848, 6.997, 8.889], [1.526, 3.075, 6.993], [8.261, 9.441, 5.262], [1.494, 8.854, 16.763], [1.726, 1.472, 6.928], [9.682, 7.607, 11.83], [0.737, 7.77, 11.458], [8.939, 3.014, 5.908], [4.393, 4.19, 6.935], [9.164, 0.213, 7.385], [5.529, 4.785, 5.876], [4.239, 1.519, 10.004], [5.599, 0.946, 6.09], [9.341, 0.075, 5.767], [1.502, 8.57, 12.599], [7.541, 5.536, 7.446], [2.897, 3.779, 6.329], [3.695, 8.793, 14.175], [0.413, 10.182, 5.505], [8.28, 0.438, 8.705], [1.383, 6.292, 11.301], [4.138, 5.215, 8.168], [7.196, 8.347, 5.894], [10.15, 4.196, 9.996], [7.131, 8.04, 11.595], [1.806, 0.234, 14.12], [9.529, 2.741, 10.483], [2.119, 8.8, 9.082], [6.702, 5.607, 14.648], [1.435, 9.415, 7.745], [3.192, 10.084, 5.857], [8.231, 4.339, 5.205], [6.305, 3.793, 12.771], [5.116, 2.912, 7.631], [6.744, 0.899, 8.42], [8.384, 6.792, 9.635], [7.1, 5.345, 5.886], [7.702, 2.66, 6.932], [7.386, 6.855, 8.39], [2.978, 9.741, 10.052], [7.171, 6.848, 5.206], [1.168, 3.544, 10.068], [4.305, 6.562, 9.079], [2.142, 9.18, 14.001], [1.288, 8.353, 15.198], [4.384, 10.498, 9.692], [8.316, 6.984, 11.244], [7.087, 9.63, 11.077], [1.708, 10.411, 6.489], [7.702, 8.119, 7.423], [9.097, 1.572, 5.116], [6.48, 4.02, 14.394], [2.454, 4.063, 10.905], [4.488, 10.1, 8.086], [6.295, 1.896, 7.229], [0.843, 8.372, 9.967], [8.647, 2.998, 11.809], [5.653, 8.899, 5.912], [4.717, 10.113, 6.477], [10.487, 3.394, 6.419], [4.042, 6.064, 10.627], [2.767, 5.54, 11.591], [3.12, 7.559, 8.649], [5.38, 5.998, 23.688], [8.294, 7.781, 18.035], [6.452, 7.718, 19.034], [6.818, 9.501, 22.162], [0.764, 2.824, 17.226], [5.08, 3.671, 15.128], [0.775, 2.991, 15.331], [4.695, 8.241, 16.503], [2.623, 7.824, 19.486], [6.275, 9.31, 17.496], [3.008, 9.445, 16.802], [5.959, 1.433, 17.114], [2.938, 6.0, 23.637], [1.568, 2.5, 22.156], [10.63, 9.5, 23.688], [5.704, 0.751, 21.87], [1.831, 6.039, 20.059], [6.167, 0.502, 18.908], [1.504, 7.575, 17.788], [10.952, 7.75, 21.874], [7.714, 2.288, 16.816], [5.705, 7.749, 21.875], [7.681, 3.11, 14.958], [10.954, 4.251, 21.872], [4.724, 4.893, 16.768], [2.938, 2.5, 23.63], [6.037, 8.16, 15.046], [9.484, 4.248, 23.265], [6.821, 2.5, 22.166], [5.817, 4.037, 19.544], [10.63, 5.999, 23.688], [8.766, 9.6, 17.101], [3.852, 6.471, 15.889], [5.704, 4.248, 21.874], [2.98, 0.747, 21.674], [6.485, 3.972, 17.675], [1.569, 6.0, 22.162], [2.938, 9.503, 23.635], [4.232, 4.247, 23.262], [8.189, 2.502, 23.644], [8.232, 4.245, 21.681], [4.098, 2.722, 19.6], [2.62, 4.222, 19.301], [7.745, 6.82, 16.001], [8.232, 0.755, 21.681], [1.417, 2.566, 20.039], [8.231, 7.749, 21.68], [5.379, 9.499, 23.686], [4.232, 0.748, 23.26], [6.856, 2.331, 19.985], [6.818, 5.998, 22.164], [4.32, 5.223, 18.859], [4.233, 7.748, 23.264], [8.188, 9.503, 23.635], [1.806, 9.587, 20.002], [2.982, 4.251, 21.676], [4.327, 10.459, 19.104], [9.483, 7.749, 23.264], [10.632, 2.498, 23.685], [10.952, 0.749, 21.87], [8.624, 8.515, 15.4], [1.946, 1.331, 17.752], [5.379, 2.497, 23.688], [4.408, 7.843, 18.721], [1.029, 4.569, 18.07], [2.777, 0.951, 19.525], [8.189, 6.001, 23.637], [9.252, 5.71, 16.35], [6.763, 5.888, 19.99], [2.981, 7.749, 21.68], [1.569, 9.5, 22.16], [9.484, 0.749, 23.265], [6.764, 9.408, 20.071], [3.126, 3.76, 17.113], [6.066, 6.624, 17.228], [9.563, 5.729, 19.038], [8.439, 0.672, 15.744], [3.581, 1.474, 15.676], [3.193, 5.518, 13.087], [9.365, 1.667, 19.917], [7.166, 9.875, 14.341], [1.247, 5.671, 15.41], [10.725, 9.766, 17.173], [4.739, 3.512, 10.094], [8.223, 0.588, 18.365], [4.882, 6.903, 13.641], [9.376, 2.84, 17.902], [10.098, 1.438, 13.744]]}, "run_times": ["melt and quench of 2 cells with the learned potential PET-MAD, 64 runs (160 atoms): 1,966 to 6,242 s each on 4 vCPUs (AMD EPYC, Intel Xeon).", "r²SCAN relaxation, 128 runs (160 atoms): 118 to 1,112 s each on 16 vCPUs (AMD EPYC, Intel Xeon).", "HSE06 single point, 4 runs (160 atoms): 519 to 1,405 s each on 16 vCPUs (AMD EPYC, Intel Xeon)."]}